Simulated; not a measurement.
{"formula": "YMoC2", "space_group": "Pnma", "property": "optical response and colour of a metal", "method": {"name": "r²SCAN", "program": "dft", "known_error": "In our tests on 21 metals, its reflectance near 633 nm missed the measured one by 4 percentage points in the median, but by 19 to 28 in copper, TiN and AuAl₂, and in an earlier test by 38 in VN."}, "notes": ["The spectrum is that of independent particles, without local fields or spin–orbit coupling. The free electrons' damping isn't calculated, but taken as 0.1 eV. The transitions between bands are smeared by 0.1 eV, and their lifetimes, which would smooth peaks and dips, are left out.", "A reflectance is a flat surface's at normal incidence, and the colour is that of its mirror reflection in daylight. They and ε are means over polarisations. The film is free-standing and has that mean ε, and the sunlight is AM1.5G. The sphere is far smaller than the wavelength, and a value for a range is a mean over photon energy.", "The lowest plasmon is taken as the first energy at which ε₁ rises through zero with an ε₂ under 2, or under 5 if that zero is sharp. The strongest peak of energy loss can lie far higher. Over 8 eV ε₁ often grazes zero, so the plasmon can be many eV wide, and another zero could have counted. Its energy hasn't been tested against measurement."], "structure": {"cell": {"a": 5.704, "b": 3.394, "c": 10.758}, "sites": [["Y", "4c", 0.0873, 0.25, 0.1378], ["Mo", "4c", 0.4011, 0.25, 0.8897], ["C", "4c", 0.1573, 0.25, 0.7526], ["C", "4c", 0.221, 0.25, 0.4821]], "relaxed_in": "r²SCAN", "starting_structure": "a calculated one from the Materials Project"}, "values": {"unscreened_plasma_energy_of_free_electrons_eV": 3.22, "least_unscreened_plasma_energy_over_polarisations_eV": 2.65, "polarisation_of_plasmon_and_onset": "along b", "lowest_plasmon_eV": 14.84, "interband_onset_eV": null, "reflectance_percent": {"450 nm": 48, "550 nm": 48, "633 nm": 49, "650 nm": 50}, "permittivity_at_633_nm": {"ε1": 3.6, "ε2": 19}, "interband_ε2": {"0.5 eV": 54, "0.75 eV": 33, "1 eV": 18, "1.25 eV": 15, "1.5 eV": 21, "2 eV": 18, "3 eV": 13, "5 eV": 9.7}, "colour_CIELAB": {"L*": 75, "a*": 3, "b*": 1, "C*": 3}, "sunlight_absorbed_by_an_opaque_piece_percent": 49, "daylight_through_a_10_nm_film_percent": 26, "width_of_hyperbolic_range_eV": 0.0, "absorption_of_a_small_sphere_in_water_um2_per_um3": {"400 to 700 nm": 14, "700 to 1350 nm": 5.7}, "mean_interband_ε2_from_800_to_2500_nm": 25}, "ground_state": {"method": "r²SCAN", "program": "dft", "energy_above_hull_meV_per_atom": 29, "magnetic_order": "none"}, "notes_on_the_results": {"notes": ["The free electrons' plasma energy is 3.22 eV (2.6 along a, 3.8 along b and 3.2 along c). The plasmon is given for light polarised along b, where the crystal conducts best. That polarisation's ε₁ first rises through zero at 1.06 eV, but with an ε₂ of 12 that is too damped to count as a plasmon. The lowest zero that is sharp, or has little loss, is the plasmon at 14.84 eV.", "Up to 8 eV, the mean ε₂ of the transitions between bands has a local peak of 24 at 1.6 eV. For light polarised along b, the ε₂ of the transitions between bands is already over 1 at 0.3 eV, the lowest energy that is looked at, so no onset is given. A clear window, in which it stays under 1 just above the plasmon, is looked for only where the plasmon lies under 5 eV.", "At 633 nm, depending on the polarisation, it reflects 46% along a, 47% along b and 55% along c, a contrast of 9 points.", "The absorption of a small sphere of it in water has no strong, clear peak between 0.5 and 5 eV, but rises to 45 μm² per μm³ by 5 eV. The sphere's plasmon needs ε₁ near −3.5 and a small ε₂.", "From 5.26 eV to 7.64 eV, ε₁ is negative for one polarisation and positive for another, and that is the widest of several such stretches. But to count as hyperbolic it has to be larger in size than ε₂ in both, and no such range is 0.05 eV wide. Within that stretch it comes nearest at 5.65 eV, where ε is 0.38 + 8.1i along a, 1.6 + 6.8i along b and −1.8 + 7.8i along c."]}, "run_times": {"this_property": ["r²SCAN single point with independent-particle optics (16 atoms, 288 k-points, 106 empty bands): 41 min on 4 vCPUs (AMD EPYC)."]}}